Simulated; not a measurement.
{"formula": "MgFeRhIr", "space_group": "F-43m", "property": "relaxed structure and formation energy", "method": {"name": "r²SCAN", "program": "dft", "known_error": "On magnetic metals in our tests, it missed measured formation enthalpies by 0.08 eV per atom and volumes by 2% on average. Its competing phases and elements may have used any of our builds. Put on one zero, their energies agreed within 0.13 meV per atom in nine of ten, but about one magnetic run in fifty ended in another state."}, "notes": ["A learned potential took the relaxation's first steps, and DFT finished it. No distortion of lower symmetry was looked for, except any that an order of spins or orbitals brings, so the crystal may be unstable against one.", "The values with spin–orbit coupling rest on a further run, with no atom moved and the spins started along c. All the others leave it out.", "The hull is built from a list of measured and predicted phases of these elements, in the same method. Most of those were relaxed by a learned potential and then loosely by DFT, which in a few left the potential's cell as it was.", "In our tests the cohesive energies of 22 transition metals missed by 0.4 eV per atom on average, and a compound carries its elements' errors in proportion.", "The states at the Fermi level are averaged over about 0.1 eV.", "Our list of phases has no other structure of this formula, so none was compared.", "r²SCAN puts the magnetic metals Cr, Fe and Co too low in energy beside many of their compounds, so one that has been made can seem unstable, most of all where that element is among its competing phases. In our tests, the formation energies of CoSb, Co₂P, Zr₂Co, HfCo₂, FeGe, FeSi and Cr₃Si lay about 0.1 to 0.2 eV per atom above measured ones, but those of Pt's alloys with Cr or Fe (CrPt₃, FePt, FePt₃ and Fe₃Pt) lay about as far below.", "r²SCAN can give a metal moments that are too large, or that the real one lacks, and can choose the wrong order."], "structure": {"cell": {"a": 6.059}, "sites": [["Mg", "4a", 0, 0, 0], ["Fe", "4b", 0.5, 0.5, 0.5], ["Rh", "4c", 0.25, 0.25, 0.25], ["Ir", "4d", 0.75, 0.75, 0.75]], "relaxed_in": "r²SCAN", "before_relaxation": {"source": "a calculated one from the Alexandria database", "space_group": "F-43m", "cell": {"a": 6.105}, "sites": [["Mg", "4a", 0, 0, 0], ["Fe", "4b", 0.5, 0.5, 0.5], ["Rh", "4c", 0.25, 0.25, 0.25], ["Ir", "4d", 0.75, 0.75, 0.75]]}}, "values": {"formation_energy_eV_per_atom": -0.342, "energy_above_hull_meV_per_atom": 14, "cohesive_energy_eV_per_atom": 5.08, "band_gap_eV": 0.0, "states_at_fermi_level_per_eV_per_atom": 0.36, "unenhanced_sommerfeld_coefficient_mJ_per_K2_per_mol_of_atoms": 0.86, "density_g_per_cm3": 11.21, "volume_Å3_per_atom": 13.9, "magnetic_order": "ferromagnetic", "kind_of_order_is_decided_in_this_method": true, "net_moment_μB_per_formula_unit": 4.23, "formation_energy_with_spin_orbit_eV_per_atom": -0.333, "band_gap_with_spin_orbit_eV": 0.0, "states_at_fermi_level_with_spin_orbit_per_eV_per_atom": 0.36, "dimensions_of_bonding": 3, "is_polar": false, "nearest_neighbours_Å": {"Fe–Ir": 2.62, "Fe–Rh": 2.62, "Mg–Rh": 2.62}, "neighbours": {"Mg": "4 Rh at 2.62 Å, 4 Ir at 2.62 Å and 6 Fe at 3.03 Å", "Fe": "4 Rh at 2.62 Å, 4 Ir at 2.62 Å and 6 Mg at 3.03 Å", "Rh": "4 Mg at 2.62 Å, 4 Fe at 2.62 Å and 6 Ir at 3.03 Å", "Ir": "4 Fe at 2.62 Å, 4 Mg at 2.62 Å and 6 Rh at 3.03 Å"}, "lowest_mixture_of_other_formulas": [{"formula": "MgFeRh2", "space_group": "P4/mmm", "share_of_atoms": 0.5, "formation_energy_eV_per_atom": -0.41, "structure_is_from": "OQMD"}, {"formula": "Mg2Ir3", "space_group": "C2/m", "share_of_atoms": 0.312, "formation_energy_eV_per_atom": -0.377, "structure_is_from": "the Materials Project"}, {"formula": "Fe3Ir", "space_group": "P4/mmm", "share_of_atoms": 0.125, "formation_energy_eV_per_atom": -0.164, "structure_is_by_analogy": true}, {"formula": "FeIr", "space_group": "Pm-3m", "share_of_atoms": 0.062, "formation_energy_eV_per_atom": -0.2, "structure_is_by_analogy": true}], "energy_above_that_mixture_meV_per_atom": 14}, "notes_on_the_results": {"notes": ["The formation energy is relative to hcp Mg, ferromagnetic bcc Fe, fcc Rh and fcc Ir."]}, "run_times": {"relaxation_and_ground_state": ["The learned potential PET-OMat, first guess at the structure, which DFT may not use (4 atoms): 7 s on 4 vCPUs (Intel Xeon).", "r²SCAN single point, 8 runs: from 4 s (4 atoms, 8×8×8 k-mesh, light settings) to 19 s (16 atoms, 128 k-points, spin-polarised, light settings) on 4 vCPUs (AMD EPYC), summing to 77 s.", "r²SCAN single point, 2 runs (spin-polarised): 14 s (8 atoms, 864 k-points) and 21 s (16 atoms, 432 k-points) on 16 vCPUs (AMD EPYC).", "r²SCAN relaxation (4 atoms, 9×9×9 k-mesh, spin-polarised, 4 steps): 9 s on 4 vCPUs (AMD EPYC).", "r²SCAN relaxation, 4 runs (spin-polarised, 4 steps): from 13 s (4 atoms, 16×16×16 k-mesh) to 21 s (16 atoms, 196 k-points) on 16 vCPUs (AMD EPYC), summing to 62 s.", "r²SCAN single point with band energies (4 atoms, 16×16×16 k-mesh, bands at 132 k-points, spin-polarised): 25 s on 4 vCPUs (AMD EPYC).", "r²SCAN single point with density of states (4 atoms, 14×14×14 k-mesh, spin-polarised): 22 s on 4 vCPUs (AMD EPYC).", "r²SCAN+SOC single point with density of states (4 atoms, 14×14×14 k-mesh): 27 s on 16 vCPUs (AMD EPYC).", "Together these used 42 vCPU-minutes."]}}